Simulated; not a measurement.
{"formula": "La12Al5Sn", "space_group": "Immm", "property": "Mössbauer parameters", "of": {"nucleus": "119Sn"}, "method": {"name": "r²SCAN", "program": "dft", "known_error": "In our tests its isomer shifts missed 27 measured ones by 0.12 mm/s on average, and its splittings were typically a quarter off, and too large for tin(II)."}, "notes": ["The parameters are for atoms at rest. Velocities are for the γ ray of 23.87 keV. The splitting has the sign of eQVzz, for the excited level's tabulated quadrupole moment Q of −132 mb (Stone, IAEA, INDC(NDS)-0833, 2021).", "The hyperfine field rests on the calculated magnetic order, leaves out its orbital and dipolar parts, and isn't given as a value. At Sb in Pd₂MnSb it was 15% too large (Phys. Rev. C 13, OSTI 7362589).", "The isomer shift is against CaSnO₃ or SnO₂, from the density at the nucleus by a straight line that is fitted to the measured shifts of 27 sites. How well it ranks similar crystals hasn't been tested.", "Spin–orbit coupling is left out, which can move the gradients at and beside Sn. In our tests it moved some heavy elements' by next to nothing, and Bi's in Bi₂Se₃ by over half.", "The gradients are those of the magnetic state, whose order, uneven filling of the orbitals or slight distortion can give a site a gradient or an asymmetry that the structure's symmetry forbids.", "Where the asymmetry is near 1, the signs and Vzz's axis say little."], "caution": "The crystal's structure or ground state is in some doubt; see the notes after the results.", "values": {"sites": {"Sn": {"isomer_shift_mm_per_s": 1.83, "quadrupole_splitting_mm_per_s": 0.68, "Vzz_1e21_V_per_m2": -7.28, "asymmetry": 0.9, "Vzz_axis": "along c", "contact_hyperfine_field_T": null}}}, "structure": {"cell": {"a": 10.253, "b": 10.289, "c": 11.209}, "sites": [["La", "8l", 0, 0.2884, 0.3221], ["La", "8m", 0.1985, 0, 0.2395], ["La", "8n", 0.1796, 0.2703, 0], ["Al", "2a", 0, 0, 0], ["Al", "4e", 0.3645, 0, 0], ["Al", "4j", 0.5, 0, 0.382], ["Sn", "2c", 0.5, 0.5, 0]], "relaxed_in": "r²SCAN", "starting_structure": "a calculated one from the Alexandria database"}, "ground_state": {"method": "r²SCAN", "program": "dft", "energy_above_hull_meV_per_atom": 64, "magnetic_order": "ferromagnetic", "kind_of_order_is_decided_in_this_method": false}, "notes_on_the_results": {"notes": ["At Sn the calculation gives a contact hyperfine field of −2.3 T, counted as positive along the crystal's net spin moment.", "By Löwdin's projections, Sn's valence shell holds 1.44 s and 3.23 p electrons, of which the p orbital along the axis of Vzz holds 1.09 electrons, and the two across it 1.07 each on average. These counts move charge from anions to cations, so they compare only between sites with like neighbours, and to about 0.03 electron. In our tests an imbalance of under 0.2 electron followed the gradient poorly. In a few test crystals an s electron was worth about +3.6 mm/s of shift, and a p electron −0.4.", "The remaining notes are on the crystal's structure and ground state.", "The magnetic order is undecided, since the lowest states are too close to rank with confidence. DFT often gives a metal weak moments that the real one lacks, so this one's may not be real."]}, "run_times": {"this_property": ["r²SCAN single point with electric field gradients, 2 runs (18 atoms, spin-polarised): 1.7 min (192 k-points) and 1.7 min (7×7×7 k-mesh) on 16 vCPUs.", "r²SCAN single point (18 atoms, 192 k-points, spin-polarised): 2.0 min on 16 vCPUs (Intel Xeon).", "Together these used 87 vCPU-minutes."]}}